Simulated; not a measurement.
{"formula": "ZnGaAlSe4", "space_group": "I-4", "property": "relaxed structure and formation energy", "method": {"name": "r²SCAN", "program": "dft", "known_error": "On compounds other than oxides and halides in our tests, it missed measured formation enthalpies by 0.06 eV per atom and volumes by 1.6% on average. Its competing phases and elements may have used any of our builds. Put on one zero, their energies agreed within 0.13 meV per atom in nine of ten, but about one magnetic run in fifty ended in another state."}, "notes": ["A learned potential took the relaxation's first steps, and DFT finished it. No distortion of lower symmetry was looked for, except any that an order of spins or orbitals brings, so the crystal may be unstable against one.", "The hull is built from a list of measured and predicted phases of these elements, in the same method. Most of those were relaxed by a learned potential and then loosely by DFT, which in a few left the potential's cell as it was.", "Our list of phases has no other structure of this formula, so none was compared.", "The gap in r²SCAN is typically 20 to 30% too narrow, by our tests."], "structure": {"cell": {"a": 5.566, "c": 10.94}, "sites": [["Zn", "2a", 0, 0, 0], ["Ga", "2c", 0, 0.5, 0.25], ["Al", "2b", 0, 0, 0.5], ["Se", "8g", 0.2362, 0.2539, 0.6309]], "relaxed_in": "r²SCAN", "before_relaxation": {"source": "a calculated one from the Open Quantum Materials Database", "space_group": "I-4", "cell": {"a": 5.611, "c": 11.052}, "sites": [["Zn", "2a", 0, 0, 0], ["Ga", "2c", 0, 0.5, 0.25], ["Al", "2b", 0, 0, 0.5], ["Se", "8g", 0.2329, 0.2566, 0.6319]]}}, "values": {"formation_energy_eV_per_atom": -0.88, "energy_above_hull_meV_per_atom": 1, "cohesive_energy_eV_per_atom": 3.45, "band_gap_eV": 2.55, "gap_is_direct": true, "least_direct_gap_eV": 2.55, "density_g_per_cm3": 4.68, "volume_Å3_per_atom": 24.21, "magnetic_order": "none", "dimensions_of_bonding": 3, "is_polar": false, "nearest_neighbours_Å": {"Al–Se": 2.4, "Ga–Se": 2.42, "Zn–Se": 2.47}, "neighbours": {"Zn": "4 Se at 2.47 Å [ZnSe₄ tetrahedron]", "Ga": "4 Se at 2.42 Å [GaSe₄ tetrahedron, angles 107 to 115°]", "Al": "4 Se at 2.40 Å [AlSe₄ tetrahedron]", "Se": "1 Al at 2.40 Å, 1 Ga at 2.42 Å and 1 Zn at 2.47 Å"}, "shortest_distances_of_other_pairs_Å": {"Zn–Ga": 3.9, "Ga–Al": 3.9, "Zn–Al": 3.94}, "lowest_mixture_of_other_formulas": [{"formula": "ZnAl2Se4", "space_group": "I-4", "share_of_atoms": 0.5, "formation_energy_eV_per_atom": -0.991, "structure_is_from": "the Materials Project"}, {"formula": "ZnGa2Se4", "space_group": "I-4", "share_of_atoms": 0.5, "formation_energy_eV_per_atom": -0.772, "structure_is_from": "the Materials Project"}], "energy_above_that_mixture_meV_per_atom": 1}, "notes_on_the_results": {"notes": ["Through its 4 Se, Zn shares corners with 4 Ga and 4 Al. Through its 4 Se, Ga shares corners with 4 Zn and 4 Al. Through its 4 Se, Al shares corners with 4 Zn and 4 Ga.", "The formation energy is relative to hcp Zn, α-Ga, fcc Al and trigonal Se.", "The relaxed crystal is itself among the listed phases, one from OQMD.", "No moments survive from a start with parallel spins.", "The band gap is direct, at Γ."]}, "run_times": {"relaxation_and_ground_state": ["The learned potential PET-MAD, first guess at the structure, which DFT may not use (7 atoms): 16 s on 4 vCPUs (AMD EPYC).", "r²SCAN single point, 2 runs (7 atoms): 13 s (4×4×4 k-mesh, spin-polarised) and 15 s (245 k-points) on 4 vCPUs (AMD EPYC).", "r²SCAN relaxation (7 atoms, 4×4×4 k-mesh, 3 steps): 14 s on 4 vCPUs (AMD EPYC).", "r²SCAN single point with band energies, 2 runs (7 atoms, 4×4×4 k-mesh): 10 s (bands at 18 k-points) and 16 s (bands at 80 k-points) on 4 vCPUs (AMD EPYC).", "Together these used 5.6 vCPU-minutes."]}}